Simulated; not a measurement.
{"property": "charge levels of a point defect", "host": "zinc-blende AlAs", "formula": "AlAs", "space_group": "F-43m", "defect": "C on a site of As", "symbol": "C_As", "method": "The defects' values and the gaps are calculated by DFT, and not measured. The main ones are the hybrid HSE06's, with r²SCAN's beside them where those were obtained. The program is the DFT code, a plane-wave PAW code, at 420 eV, with one mean-value k-point in each supercell. In every functional the cell is held at r²SCAN's lattice, and the host's sites and the distances between them are r²SCAN's. At each charge r²SCAN relaxed many starts in the small cell (sites, bonds made or broken, spins and random moves), and the best of those in the main cell. HSE06 then relaxed the best few at the charges that might be stable, with further starts where a carrier might settle on one atom. In the main cell the lowest states' energies add r²SCAN's change from that k-point to a 2×2×2 mesh. Charged cells have Kumagai and Oba's correction (Phys. Rev. B 89, 195205), by our own code, with the static permittivity. Band edges are the perfect crystal's in the same functional, a hybrid's from a coarse mesh plus r²SCAN's change to a fine one, and they aren't shifted to the measured gap. As a check of the size, r²SCAN's lowest structures were relaxed again in the large cell. There is no spin–orbit coupling, dispersion term or vibrational energy. Each run's spin is collinear and fixed. Open shells with no net spin were tried only on dangling bonds in a covalent crystal, or where some moments had turned over by themselves. Holes on separate anions were mostly tried only with parallel spins, so their net spin is undecided.", "known_error": "Against 60 measured levels of pairs, most of them in Si and none a deep one in an oxide, this method's HSE06 missed by 0.09 eV on average and by at most 0.42, so close levels or spins may be in the wrong order, and 14 of the 60 came out metastable or at or beyond a band's edge. Against 18 measured binding energies HSE06 missed by 0.21 eV on average and by at most 0.74, nearly always binding too strongly. Other functionals' values weren't checked against measurements. Levels in wide-gap oxides and nitrides are probably less sure, since they move with the share of exact exchange. The large cell moved about 95% of r²SCAN's levels and bindings by 0.09 eV or less, though it tends to move a layered host's further. Searching 61 defects again, with three times the random moves, found a lower state in HSE06 for 5 of them, by 0.2 to 0.5 eV, and at 7 of 183 stable charges.", "definitions": "Each charge has the lowest sites, shape and spin that were found for it, so a level may join states on unlike sites. Levels are thermodynamic. Stable charges, structures and unlabelled values are HSE06's. A level at or just beyond an edge is of a localised state, and may lie inside the real gap, above all where HSE06's is too narrow. Another functional's values are for the same charges, from its own valence band, and may lie outside its own gap. They're left out where no such state was obtained in it, or its lowest isn't counted. A state isn't counted if a carrier has over 30% of its weight spread on the far half of the atoms, so shallow, hydrogen-like levels are missing, and such a donor or acceptor shows as charged across the gap. Nor is one in which the host breaks down at an extreme charge, by joining its anions with more holes than the parts bring or by further atoms leaving their sites, though most that have a milder charge's shape do count, as do most pairs with v_O at +2. Such states weren't searched in full. A state's energy is its cell's less the perfect cell's, with its electrons exchanged at the valence band's top and no reservoir for its atoms. Its nearest atoms are in Å from its middle. An atom's moment is the spin in its share of the cell, which can be a neighbour's dangling bond's. A small v is a vacancy.", "notes_with_values_in_HSE06_unless_they_name_another_method": [], "band_gap_eV": {"HSE06": 2.09, "r2SCAN": 1.82}, "stable_charges_in_HSE06": [-1], "charge_transition_levels": [], "states": [{"method": "HSE06, with r²SCAN's change to the finer mesh in its energy", "charge": -1, "stable_for_fermi_levels_eV": [0.0, 2.09], "net_spin_μB": 0, "structure": "One C lies on a 4-fold site of As, with 4 Al at 2.01 to 2.02 Å.", "energy_eV": {"HSE06": 4609.393}, "of_which_Kumagai_Oba_correction_eV": 0.157, "nearest_atoms": ["C 0.00 0.00 0.00", "Al 1.16 1.16 -1.16", "Al -1.16 -1.16 -1.16", "Al -1.16 1.16 1.16", "Al 1.16 -1.16 1.16"]}], "search": {"charges_tried": [-3, -2, -1, 0, 1], "r2SCAN_relaxations_in_the_small_cell": 225, "r2SCAN_relaxations_in_the_main_cell": 6, "HSE06_relaxations": 1}, "host_crystal": {"lattice": "relaxed in r²SCAN", "primitive_cell_Å": ["2.8390 -2.8390 0.0000", "-2.8390 0.0000 -2.8389", "2.8390 2.8390 0.0000"], "atoms_Å": ["Al 0.0000 0.0000 0.0000", "As 1.4195 -1.4195 -1.4195"], "static_permittivity_in_r2SCAN_xx_yy_zz": [10.2, 10.2, 10.2], "supercells": {"small": {"atoms": 64, "nearest_image_Å": 11.4}, "main": {"atoms": 216, "nearest_image_Å": 17.0, "matrix": [[-3, -6, -3], [-3, 0, 3], [-3, 0, -3]], "k_point": [0.23, -0.23, -0.25]}, "large": {"atoms": 512, "nearest_image_Å": 22.7}}}, "run_times": ["search of many r²SCAN relaxations, four at a time, in the small cell, 5 runs (64 atoms): 374 to 1,628 s each on 16 vCPUs (AMD EPYC).", "r²SCAN relaxation, in the main cell, 7 runs: 5 to 8 s each on one H100.", "HSE06 band edges, in the primitive cell (2 atoms): 7 s on 32 vCPUs (AMD EPYC).", "r²SCAN band edges, in the primitive cell, 2 runs (2 atoms): 5 to 24 s each on 32 vCPUs (AMD EPYC).", "HSE06 relaxation, in the main cell, 2 runs: 11 to 14 s each on one H100.", "r²SCAN single point, in the main cell on 2×2×2 k-points, 3 runs: 9 s each on one H100.", "r²SCAN single point, in the main cell: 4 s on one H100.", "r²SCAN relaxation, in the large cell, 2 runs: 11 to 15 s each on one H100."]}